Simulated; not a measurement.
{"formula": "C2H6O6S2Zn", "space_group": "Cc", "property": "electric field gradients and quadrupole couplings", "method": {"name": "r²SCAN+rVV10", "program": "dft", "known_error": "In our tests on 74 crystals, 83 quadrupole couplings of various elements lay typically 10% from the measured ones, and within 25% four times in five, though small ones can be far off."}, "notes": ["The gradients are for atoms at rest. Vzz is the tensor's principal value of largest size. A coupling is the size of eQVzz/h, for the isotope's tabulated quadrupole moment Q (Stone, IAEA, INDC(NDS)-0833, 2021). A site's number counts its element's sites in the structure's order.", "Our tests had no ²H. Where water or a CH₃, NH₃ or NH₄ group turns, a measured coupling is an average, and can be far smaller.", "The remaining notes are on the crystal's structure and ground state.", "The gap in r²SCAN+rVV10 is typically 20 to 30% too narrow, by our tests."], "caution": "Some of these results are doubtful; see the notes after them.", "structure": {"cell": {"a": 8.193, "b": 10.622, "c": 8.871, "beta": 117.08}, "sites": [["Zn", "4a", -0.0057, 0.1436, -0.003], ["H", "4a", 0.0808, 0.1627, 0.5879], ["H", "4a", 0.0684, 0.4407, 0.846], ["H", "4a", 0.0736, 0.4454, 0.6467], ["H", "4a", 0.2385, 0.2371, 0.7817], ["H", "4a", 0.3801, 0.4506, 0.7863], ["H", "4a", 0.3568, 0.3073, 0.1706], ["C", "4a", 0.1228, 0.1726, 0.7228], ["C", "4a", 0.1345, 0.4825, 0.7755], ["O", "4a", 0.0342, 0.0631, 0.2198], ["O", "4a", 0.1202, 0.3088, 0.1116], ["O", "4a", 0.2062, 0.0441, 0.994], ["O", "4a", 0.2355, 0.3017, 0.4255], ["O", "4a", 0.3242, 0.4644, 0.8637], ["O", "4a", 0.4813, 0.2877, 0.2593], ["S", "4a", 0.0795, 0.3477, 0.2595], ["S", "4a", 0.2058, 0.0179, 0.8247]], "relaxed_in": "r²SCAN+rVV10", "starting_structure": "a measured one from the Crystallography Open Database"}, "values": {"sites": {"Zn": {"Vzz_1e21_V_per_m2": -2.84, "asymmetry": 0.39, "Vzz_axis": "towards a neighbouring O", "isotope": "67Zn", "quadrupole_coupling_size_MHz": 8.37, "highest_NQR_line_MHz": 2.44}, "H1": {"Vzz_1e21_V_per_m2": 2.68, "asymmetry": 0.08, "isotope": "2H", "quadrupole_coupling_size_MHz": 0.185, "highest_NQR_line_MHz": 0.143}, "H2": {"Vzz_1e21_V_per_m2": 2.62, "asymmetry": 0.07, "isotope": "2H", "quadrupole_coupling_size_MHz": 0.181, "highest_NQR_line_MHz": 0.139}, "H3": {"Vzz_1e21_V_per_m2": 2.71, "asymmetry": 0.07, "isotope": "2H", "quadrupole_coupling_size_MHz": 0.187, "highest_NQR_line_MHz": 0.144}, "H4": {"Vzz_1e21_V_per_m2": 2.67, "asymmetry": 0.07, "isotope": "2H", "quadrupole_coupling_size_MHz": 0.185, "highest_NQR_line_MHz": 0.141}, "H5": {"Vzz_1e21_V_per_m2": 2.84, "asymmetry": 0.15, "isotope": "2H", "quadrupole_coupling_size_MHz": 0.196, "highest_NQR_line_MHz": 0.154}, "H6": {"Vzz_1e21_V_per_m2": 3.23, "asymmetry": 0.12, "isotope": "2H", "quadrupole_coupling_size_MHz": 0.223, "highest_NQR_line_MHz": 0.174}, "C1": {"Vzz_1e21_V_per_m2": 3.62, "asymmetry": 0.7}, "C2": {"Vzz_1e21_V_per_m2": 3.36, "asymmetry": 0.78}, "O1": {"Vzz_1e21_V_per_m2": 14.3, "asymmetry": 0.5, "isotope": "17O", "quadrupole_coupling_size_MHz": 8.82, "highest_NQR_line_MHz": 2.54}, "O2": {"Vzz_1e21_V_per_m2": 13.8, "asymmetry": 0.12, "isotope": "17O", "quadrupole_coupling_size_MHz": 8.52, "highest_NQR_line_MHz": 2.55}, "O3": {"Vzz_1e21_V_per_m2": 13.9, "asymmetry": 0.06, "isotope": "17O", "quadrupole_coupling_size_MHz": 8.58, "highest_NQR_line_MHz": 2.57}, "O4": {"Vzz_1e21_V_per_m2": 13.8, "asymmetry": 0.18, "isotope": "17O", "quadrupole_coupling_size_MHz": 8.57, "highest_NQR_line_MHz": 2.55}, "O5": {"Vzz_1e21_V_per_m2": 14.9, "asymmetry": 0.72, "isotope": "17O", "quadrupole_coupling_size_MHz": 9.23, "highest_NQR_line_MHz": 2.56}, "O6": {"Vzz_1e21_V_per_m2": 15.0, "asymmetry": 0.86, "isotope": "17O", "quadrupole_coupling_size_MHz": 9.29, "highest_NQR_line_MHz": 2.51}, "S1": {"Vzz_1e21_V_per_m2": -21.1, "asymmetry": 0.39, "isotope": "33S", "quadrupole_coupling_size_MHz": 35.5, "highest_NQR_line_MHz": 18.2}, "S2": {"Vzz_1e21_V_per_m2": -21.1, "asymmetry": 0.38, "isotope": "33S", "quadrupole_coupling_size_MHz": 35.5, "highest_NQR_line_MHz": 18.2}}}, "ground_state": {"method": "r²SCAN+rVV10", "program": "dft", "energy_above_hull_meV_per_atom": 247, "magnetic_order": "none"}, "notes_on_the_results": {"notes": ["Where the asymmetry is near 1, Vzz's sign and axis say little."]}, "run_times": {"this_property": ["r²SCAN+rVV10 single point with electric field gradients (34 atoms, 128 k-points): 25 s on 16 vCPUs (AMD EPYC)."]}}